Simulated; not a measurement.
{"formula": "KZnPdCl6", "space_group": "C2", "property": "refractive index and optical absorption", "method": {"name": "r²SCAN+rVV10 by independent particles, moved to HSE06's gap, without excitons, local fields, phonons or spin–orbit coupling", "program": "dft", "known_error": "We have no test on magnets, and in our tests on 54 other crystals with direct gaps over 1.2 eV, it missed the refractive index measured below the gap by 3% on average."}, "notes": ["The onsets share the error of HSE06's gap. In our one test on a magnet of a 4d or 5d metal HSE06's gap was about 2 eV wider than the measured one, and in 44 magnetic insulators of 3d metals it missed by 0.7 eV on average.", "The remaining notes are on the crystal's structure and ground state.", "Without a U, the gap in r²SCAN+rVV10 of a compound with moments on an open d shell can be several times too narrow.", "r²SCAN+rVV10 can choose the wrong magnetic order, or give one to a crystal that really has none."], "caution": "Some of these results are doubtful; see the notes after them.", "values": {"refractive_index_at_long_wavelengths": 1.95, "electronic_permittivity": 3.8, "refractive_index_at_589_nm": 2.0, "refractive_index_at_589_nm_by_polarisation": {"along b": 1.95, "at 25° from a": 1.96, "at 22° from c": 2.1}, "birefringence_at_long_wavelengths": 0.127, "birefringence_at_589_nm": 0.155, "abbe_number": null, "onset_of_direct_absorption_at_1_per_μm_eV": 1.95, "onset_above_band_gap_eV": 0.06, "onset_of_direct_absorption_at_10_per_μm_eV": 3.05, "direct_absorption_at_589_nm_per_μm": 1.1, "efficiency_of_an_ideal_solar_cell_0.5_μm_thick_by_direct_absorption_percent": 10.8}, "structure": {"cell": {"a": 6.436, "b": 10.61, "c": 6.854, "beta": 92.44}, "sites": [["K", "2a", 0, 0, 0], ["Zn", "2b", 0, 0.3265, 0.5], ["Pd", "2b", 0, 0.6705, 0.5], ["Cl", "4c", 0.1342, 0.5087, 0.6975], ["Cl", "4c", 0.1775, 0.8218, 0.6931], ["Cl", "4c", 0.1831, 0.1894, 0.716]], "relaxed_in": "r²SCAN+rVV10", "starting_structure": "a calculated one from the Alexandria database"}, "ground_state": {"method": "r²SCAN+rVV10", "program": "dft", "energy_above_hull_meV_per_atom": 63, "magnetic_order": "antiferromagnetic", "kind_of_order_is_decided_in_this_method": false}, "notes_on_the_results": {"notes": ["Every transition is moved up by 1.08 eV, which makes the least direct gap 1.95 eV, as in HSE06. The band gap in HSE06 is 1.90 eV, and without phonons nothing is absorbed between the two.", "The transition across r²SCAN+rVV10's least direct gap is weak: its Kane energy 2|p|²/m is 0.02 eV, as a mean over polarisations. No transition at that point up to 3.0 eV higher has a mean Kane energy of 1 eV.", "Some polarisation reaches 1 per μm at 1.95 eV, but from 2.22 to 2.97 eV none does, and only at 2.99 eV do they all. The first polarisation lies along a and the last at 43° from c, 50° apart. In between, the strongest absorption falls back to 0.00 per μm, at 2.62 eV.", "Up to 9 eV, the mean ε₂, smoothed by 0.1 eV, has 5 peaks, of which the lowest in energy and the most prominent are 2.6 at 3.3 eV, 3.5 at 3.7 eV, 3.6 at 5.3 eV and 2.7 at 8.5 eV.", "Light of 589 nm lies above the direct gap, so the index there is the real part of a complex one, which we haven't tested and which can change fast with the wavelength. The mean index rises by 0.0173 from 656 to 486 nm, for an Abbe number of 58.6, which doesn't count, since the crystal absorbs at or near those wavelengths.", "Sunlight (AM1.5G) offers 17.1 mA/cm² above the band gap of 1.90 eV, of which a film 500 nm thick on a mirror, with no reflection at its front, absorbs 7.5 by direct transitions. With only the radiative loss of a perfect absorber with that gap, a film's efficiency would be 10.8%. That is as uncertain as the absorption near the edge.", "The shift exceeds the gap that it corrects, so the strength of the absorption near the edge is uncertain. Where that absorption is strong, the index is uncertain too, even at long wavelengths. In a magnet one shift for all transitions is crude, and those within an ion's own shell, which colour many such crystals, are missing.", "A weaker band lies below the main absorption, and the onset at 1 per μm may be either's.", "The remaining notes are on the crystal's structure and ground state.", "The magnetic order is undecided, since the lowest states are too close to rank with confidence.", "The gap depends on the order: in r²SCAN+rVV10 and on the same k-points, another state, with a net moment of 1.0 μB per formula unit, has a gap that is 0.06 eV narrower."]}, "run_times": {"this_property": ["HSE06 single point with band energies (18 atoms, 24 k-points, bands at 5 k-points, spin-polarised): 96 s on 16 vCPUs (Intel Xeon).", "r²SCAN+rVV10 single point with independent-particle optics (18 atoms, 96 k-points, 48-point k-mesh for the optics, 176 bands, k·p interpolation between the k-points, spin-polarised): 4.5 min on 16 vCPUs (Intel Xeon).", "r²SCAN+rVV10 single point with independent-particle optics (18 atoms, 96 k-points, 1 k-point for the optics, 38 empty bands, spin-polarised): 75 s on 16 vCPUs (Intel Xeon).", "Together these used 2.0 vCPU-hours."]}}